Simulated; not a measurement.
{"formula": "YCrF6", "space_group": "C2/m", "property": "Bader charges", "method": {"name": "r²SCAN+U+rVV10 (U = 1 eV on Cr), with Bader's analysis of the density", "program": "our DFT code", "known_error": "In our tests on over 100 crystals, our DFT code's and VASP's mean charges of an element differed by 0.01 e in the median, and by about 0.3 e at most, in perchlorates, where our DFT code's match a calculation with all the electrons."}, "notes": ["A Bader charge is not an oxidation state: in a salt it's usually smaller, and in an alloy it also counts how the atoms share the space.", "Our own script averages the atoms' charges, and gives any maximum of the density on a bond between two like atoms of a non-metal or metalloid to those atoms.", "The remaining notes are on the crystal's structure and ground state.", "In our tests on five chlorides and bromides, the gap in r²SCAN with a U was up to 1.5 eV too narrow. We have tested no fluoride, whose gap may be several eV too narrow.", "r²SCAN+U+rVV10 can choose the wrong magnetic order, or give one to a crystal that really has none."], "caution": "The crystal's structure or ground state is in some doubt; see the notes after the results.", "structure": {"cell": {"a": 5.296, "b": 7.788, "c": 5.03, "beta": 101.4}, "sites": [["Y", "2a", 0, 0, 0], ["Cr", "2d", 0, 0.5, 0.5], ["F", "4i", 0.2262, 0, 0.6901], ["F", "8j", 0.1884, 0.3395, 0.755]], "relaxed_in": "r²SCAN+U+rVV10 (U = 1 eV on Cr)", "starting_structure": "a calculated one from the Alexandria database"}, "values": {"mean_charges_e": {"Y": 2.44, "Cr": 2.07, "F": -0.75}, "mean_basin_volumes_Å3": {"Y": 12.6, "Cr": 7.5, "F": 13.6}}, "ground_state": {"method": "r²SCAN+U+rVV10", "program": "our DFT code", "energy_above_hull_meV_per_atom": 117, "magnetic_order": "ferromagnetic", "kind_of_order_is_decided_in_this_method": false}, "notes_on_the_results": {"notes": ["The remaining notes are on the crystal's structure and ground state.", "Another structure of this formula, one from OQMD in space group Fm-3m, lies 33 meV per atom below the crystal.", "The magnetic order is undecided, since the lowest states are too close to rank with confidence.", "The gap depends on the order: in r²SCAN+U+rVV10 and on the same k-points, another state, with opposed spins and no net moment, has a gap that is 0.19 eV wider."]}, "run_times": {"this_property": ["Our DFT code, r²SCAN+U+rVV10 single point with Bader charges (8 atoms, 392 k-points, spin-polarised): 17 s on 16 vCPUs (AMD EPYC)."]}}